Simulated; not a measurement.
{"formula": "La2RhGa3", "space_group": "Fmmm", "property": "plasma frequency and Fermi velocity", "method": {"name": "r²SCAN", "program": "The DFT code and BoltzTraP2 26.3.1", "known_error": "In our tests on 28 metals, its plasma frequencies missed the measured ones by 13% in the median and were mostly too high, most of all in the magnets Fe and FeSn, at 1.7 and 2.6 times the measured."}, "notes": ["BoltzTraP2 interpolated the bands from 13328 irreducible k-points. The sums over the Fermi surface are at 300 K, without spin–orbit coupling. The plasma frequency is Drude's, unscreened. All electrons are taken to have one mean free path λ, which isn't calculated. Correlations that make electrons heavier are left out."], "values": {"plasma_frequency_eV": 2.82, "rms_fermi_velocity_1e5_m_per_s": 3.27, "resistivity_times_mean_free_path_1e-16_ohm_m2": 23.8, "lowest_plasma_frequency_eV": 1.94, "highest_plasma_frequency_eV": 3.32, "resistivity_times_mean_free_path_along_best_axis_1e-16_ohm_m2": 16.8, "resistivity_times_mean_free_path_along_worst_axis_1e-16_ohm_m2": 36.9}, "structure": {"cell": {"a": 8.456, "b": 8.776, "c": 15.057}, "sites": [["La", "8f", 0.25, 0.25, 0.25], ["La", "8g", 0.2305, 0, 0], ["Rh", "8i", 0, 0, 0.1643], ["Ga", "8i", 0, 0, 0.3314], ["Ga", "16m", 0, 0.2531, 0.0845]], "relaxed_in": "r²SCAN", "starting_structure": "a calculated one from the Alexandria database"}, "ground_state": {"method": "r²SCAN", "program": "dft", "energy_above_hull_meV_per_atom": 77, "magnetic_order": "none"}, "notes_on_the_results": {"notes": ["The plasma frequency is 3.32 eV along b, 3.01 along c and 1.94 along a, with a root mean square of 2.82. On their own k-mesh, these sums have 0.66 states per eV and atom at the Fermi level.", "The resistivity times λ is 16.8 × 10⁻¹⁶ Ω m² along b, 25.4 along c and 36.9 along a, with a harmonic mean of 23.8."]}, "run_times": {"this_property": ["r²SCAN single point with band energies, 24 runs (12 atoms, 189 k-points): from 16 s (bands at 320 k-points) to 3.5 min (bands at 1,662 k-points) on 16 vCPUs, summing to 31 min.", "BoltzTraP2, band interpolation and Boltzmann transport, 5 runs (12 atoms, 8 bands): from 3 s (54 irreducible k-points) to 28 s (2,293 irreducible k-points) on 4 vCPUs (Intel Xeon), summing to 45 s.", "BoltzTraP2, band interpolation and Boltzmann transport, 2 runs (12 atoms, 8 bands): 3.9 min (6,647 irreducible k-points) and 9.2 min (13,328 irreducible k-points) on 32 vCPUs (AMD EPYC).", "Together these used 15 vCPU-hours."]}}